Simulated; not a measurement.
{"material": "amorphous SiO₂/largely crystalline HfO₂ with an oxide layer of 75% Pb and 25% Sc", "family": "dipole layers between amorphous silica and largely crystalline hafnia", "design": {"dopant": "Sc", "codopant": "Pb", "share": 75}, "added_cations_1e14_per_cm2": {"Pb": 5.44, "Sc": 1.81}, "method": "Learned potentials made this structure. NEP89 quenched the two films, and PET-MAD relaxed them, and then, with every mass set to 25 u, melted the middle of the stack at 5000 K, held it at 3200 K for 4.5 ps, cooled it to 1400 K in 9 ps and then to 100 K, and relaxed it. r²SCAN at 500 eV (PAW, Γ point, dipole correction) then relaxed it for up to 12 steps, towards 0.12 eV/Å. Atoms tagged 0 stayed where the potentials put them, and those tagged 2 moved as one body. The undoped stacks' and crystalline oxides' values were calculated beforehand in the DFT code, with the same PAW files. A threshold shift is the vacuum step of a blank, which is the same stack with a layer of HfO₂, less this stack's.", "check_against_measurements": "This method missed its check: for six elements, differences between mean shifts were 0.32 V off, where 0.25 was allowed and predicting no change gives 0.44. That supports a large change's direction, and not its size. The other quantities are unchecked. No measured shift was compared for Pb. Measured with Sc alone, in other stacks: −0.05 V for a whole film of its oxide, with fixed charge taken out (Adachi et al., ECS Transactions 11(4), 157, 2007).", "limits": "There is no silicon channel, gate metal or fixed charge, and the layer was put at the interface by hand. The potentials have no explicit long-range electrostatics. PET-MAD's energies favour large dipoles more than r²SCAN's do, so it probably exaggerates differences between layers. The slab's free faces can set its gap. The melt's height is fixed by an assumed volume for each oxide, which the added thickness mostly repeats.", "note": "This is one small glass. Its step scatters from glass to glass by 0.6 to 1.2 V, depending on the layer, so only the mean of many is a prediction. A state's shares are as the DFT code divides it among the atoms, and another division would give other shares.", "zero_of_the_shifts": "The blank only adds HfO₂ to HfO₂, which should shift nothing, yet its vacuum step lies 0.26 ± 0.05 V from that of the stack with no layer, for an unknown cause. So the zero of these shifts is unsure by about that much, and those from the blank were mostly more negative than the measured ones.", "threshold_shift_of_all_cells_V": {"mean": -0.781, "standard_error": 0.069, "cells": 127, "mean_from_the_stack_with_no_layer": -0.507}, "r2SCAN": {"vacuum_step_hafnia_less_silica_eV": -1.442, "slab_gap_eV": 3.76, "highest_filled_state_shares": {"O": 0.63, "Si": 0.01, "Hf": 0.02, "Pb": 0.33, "Sc": 0.01}, "lowest_empty_state_shares": {"O": 0.36, "Si": 0.02, "Hf": 0.04, "Pb": 0.57, "Sc": 0.02}, "threshold_shift_V": 0.077, "largest_force_left_eV_per_angstrom": 0.12, "dopants": {"Pb": {"effective_coordination_number": 3.41, "oxygen_bond_angstrom": 2.301, "share_of_its_oxygens_on_Si": 0.44, "share_of_its_oxygens_on_Hf": 0.5}, "Sc": {"effective_coordination_number": 4.39, "oxygen_bond_angstrom": 2.031, "share_of_its_oxygens_on_Si": 0.6, "share_of_its_oxygens_on_Hf": 0.4}}, "Si_O_Si_bridges": 42, "oxygens_on_one_Si": 12, "O_O_bonds": 0}, "structure_from_the_learned_potentials": {"cell_angstrom": [10.5, 10.5, 29.0], "elements": "O O O O O Si Si O Si Si Si Si O O O O O O Si O O O Si O Si Si O Si Si O O O O O O Si O O O O Si O O O O Si Si Si O O O Si Si Si O O O O O O O Si O O O Si O O Si Si O O Hf O O O Hf Hf O O O O Hf O O Hf O O Hf O Hf O O O Hf O O O O O Hf Hf O O O O O O O Hf O O O O O O O Hf Hf Hf Hf O O O O O Hf O O Hf Hf O O Hf Hf O O Hf Hf O Hf Hf O O O Pb O O Pb Sc Pb O Pb O O O Pb Sc O Pb O", "tags": "00011101110100101100001110110011101000110001010010101100001001111000111112211211212111211122221112222112222221121112112221112222221211211211122111111111111111111", "positions_angstrom": [[0.65, 7.372, 8.475], [7.923, 1.244, 8.704], [8.606, 9.774, 5.691], [2.722, 0.45, 13.949], [3.068, 9.49, 10.077], [8.136, 6.427, 9.763], [7.054, 9.508, 6.134], [7.005, 5.981, 10.831], [8.247, 2.791, 9.06], [6.242, 4.525, 10.798], [3.577, 5.791, 7.066], [3.787, 8.385, 11.044], [9.646, 9.429, 7.999], [1.666, 3.479, 5.139], [8.909, 7.839, 9.993], [0.365, 2.667, 7.237], [0.801, 4.161, 11.452], [4.138, 7.145, 10.085], [6.63, 6.561, 6.869], [2.725, 1.775, 6.761], [2.504, 6.864, 6.467], [7.392, 6.573, 8.314], [2.876, 1.316, 12.609], [1.856, 0.875, 11.394], [9.777, 4.097, 11.002], [6.426, 0.661, 8.441], [5.62, 0.534, 9.809], [8.38, 8.572, 16.365], [10.016, 9.482, 6.431], [9.395, 3.806, 5.366], [9.321, 5.328, 10.024], [8.086, 2.201, 13.975], [5.198, 9.072, 11.515], [0.58, 0.2, 6.248], [9.59, 2.817, 9.989], [1.262, 1.297, 7.25], [8.175, 3.65, 7.679], [7.003, 2.709, 5.44], [8.98, 4.032, 12.42], [5.026, 4.681, 9.741], [0.353, 3.848, 6.09], [1.536, 0.612, 8.679], [5.041, 6.431, 7.158], [2.946, 8.033, 12.337], [3.737, 4.37, 6.32], [9.076, 3.519, 14.004], [5.783, 1.675, 5.749], [3.136, 2.977, 5.755], [8.504, 4.68, 14.998], [4.432, 2.27, 5.022], [4.463, 1.143, 12.074], [7.929, 3.869, 6.093], [3.718, 5.603, 9.898], [1.729, 10.383, 10.111], [6.676, 9.743, 7.707], [6.801, 7.912, 5.964], [5.627, 1.62, 7.384], [6.175, 0.134, 5.307], [5.844, 4.036, 12.264], [0.434, 5.36, 6.707], [0.163, 8.031, 6.014], [10.172, 8.481, 9.199], [0.45, 9.383, 10.3], [7.13, 3.358, 10.091], [8.679, 3.983, 18.159], [0.928, 6.899, 6.92], [2.892, 5.455, 8.497], [7.207, 5.324, 5.982], [5.558, 0.121, 11.361], [2.129, 4.371, 12.336], [3.047, 5.141, 11.268], [2.022, 5.291, 13.675], [10.158, 2.649, 18.851], [1.464, 0.17, 21.965], [10.208, 8.275, 23.975], [6.703, 6.641, 20.284], [6.594, 7.894, 18.575], [3.211, 1.586, 22.448], [10.111, 9.292, 19.906], [6.735, 1.36, 20.288], [6.712, 0.216, 23.92], [1.158, 1.303, 18.291], [10.209, 6.835, 22.452], [4.891, 6.668, 18.299], [6.661, 4.127, 19.898], [8.513, 5.232, 19.912], [4.96, 7.949, 22.161], [8.259, 9.183, 17.956], [1.471, 10.423, 19.822], [3.18, 0.739, 16.895], [4.96, 9.422, 23.55], [8.471, 5.421, 21.966], [3.21, 0.217, 23.921], [8.457, 7.947, 22.164], [2.992, 2.437, 18.112], [10.172, 1.294, 20.366], [7.172, 7.427, 16.466], [6.706, 8.275, 23.978], [4.96, 2.701, 22.158], [6.712, 5.466, 23.92], [4.96, 4.172, 23.549], [1.561, 5.219, 19.803], [5.068, 9.235, 18.091], [10.213, 5.466, 23.925], [3.21, 5.467, 23.923], [3.211, 8.277, 23.976], [8.471, 0.169, 21.966], [1.463, 5.419, 21.966], [10.212, 0.215, 23.923], [10.325, 7.793, 18.51], [3.477, 4.065, 19.438], [8.461, 2.698, 22.163], [5.233, 2.242, 14.763], [3.054, 3.523, 16.426], [1.544, 6.622, 18.318], [1.46, 7.948, 22.165], [8.473, 6.556, 18.406], [3.239, 8.078, 18.065], [3.209, 6.837, 22.45], [6.708, 6.836, 22.452], [1.461, 9.422, 23.551], [3.23, 9.314, 19.812], [10.193, 4.053, 20.274], [6.292, 4.105, 17.088], [4.965, 0.174, 21.965], [10.212, 3.025, 23.972], [8.461, 9.421, 23.55], [6.709, 3.026, 23.974], [1.463, 2.698, 22.161], [1.463, 4.171, 23.55], [8.4, 10.473, 19.817], [3.213, 3.026, 23.975], [2.988, 8.335, 16.12], [4.903, 5.381, 19.879], [6.71, 1.588, 22.45], [10.274, 6.558, 20.249], [8.464, 1.441, 18.361], [8.464, 4.171, 23.55], [4.92, 0.092, 19.735], [6.695, 9.351, 20.014], [6.813, 2.699, 18.524], [10.212, 1.585, 22.449], [4.962, 5.422, 21.964], [3.199, 6.474, 20.37], [1.25, 3.791, 18.31], [8.873, 0.144, 13.364], [3.123, 1.313, 20.179], [6.87, 0.52, 12.216], [1.811, 7.635, 14.073], [6.21, 2.315, 13.114], [1.112, 4.59, 15.754], [1.37, 9.152, 18.139], [1.326, 10.448, 16.117], [8.173, 9.639, 15.206], [5.042, 1.729, 18.378], [9.857, 7.879, 16.473], [4.65, 0.07, 15.392], [7.827, 5.345, 16.689], [2.725, 2.927, 12.788], [4.778, 4.321, 15.319], [0.036, 3.045, 14.518]]}, "structure_after_r2SCAN": {"cell_angstrom": [10.5, 10.5, 29.0], "elements": "O O O O O Si Si O Si Si Si Si O O O O O O Si O O O Si O Si Si O Si Si O O O O O O Si O O O O Si O O O O Si Si Si O O O Si Si Si O O O O O O O Si O O O Si O O Si Si O O Hf O O O Hf Hf O O O O Hf O O Hf O O Hf O Hf O O O Hf O O O O O Hf Hf O O O O O O O Hf O O O O O O O Hf Hf Hf Hf O O O O O Hf O O Hf Hf O O Hf Hf O O Hf Hf O Hf Hf O O O Pb O O Pb Sc Pb O Pb O O O Pb Sc O Pb O", "tags": "00011101110100101100001110110011101000110001010010101100001001111000111112211211212111211122221112222112222221121112112221112222221211211211122111111111111111111", "positions_angstrom": [[0.65, 7.372, 8.475], [7.923, 1.244, 8.704], [8.606, 9.774, 5.691], [2.44, 0.551, 13.768], [3.05, 9.569, 10.159], [8.146, 6.444, 9.739], [7.054, 9.508, 6.134], [7.061, 5.997, 10.848], [8.225, 2.793, 9.048], [6.26, 4.566, 10.769], [3.577, 5.791, 7.066], [3.792, 8.414, 11.049], [9.646, 9.429, 7.999], [1.666, 3.479, 5.139], [8.915, 7.85, 10.0], [0.365, 2.667, 7.237], [0.851, 4.206, 11.168], [4.135, 7.228, 10.017], [6.63, 6.561, 6.869], [2.725, 1.775, 6.761], [2.504, 6.864, 6.467], [7.392, 6.573, 8.314], [2.725, 1.448, 12.481], [1.709, 1.028, 11.28], [9.803, 4.129, 10.853], [6.426, 0.661, 8.441], [5.532, 0.566, 9.751], [7.716, 8.868, 15.901], [10.016, 9.482, 6.431], [9.395, 3.806, 5.366], [9.327, 5.337, 9.871], [7.936, 2.346, 13.81], [5.191, 9.129, 11.503], [0.58, 0.2, 6.248], [9.586, 2.805, 9.93], [1.262, 1.297, 7.25], [8.175, 3.65, 7.679], [7.003, 2.709, 5.44], [9.035, 4.138, 12.276], [5.088, 4.775, 9.675], [0.353, 3.848, 6.09], [1.536, 0.612, 8.679], [5.041, 6.431, 7.158], [3.012, 7.994, 12.353], [3.737, 4.37, 6.32], [8.871, 3.689, 13.86], [5.783, 1.675, 5.749], [3.136, 2.977, 5.755], [8.139, 4.903, 14.66], [4.432, 2.27, 5.022], [4.31, 1.194, 11.998], [7.929, 3.869, 6.093], [3.764, 5.667, 9.855], [1.688, 10.416, 10.108], [6.676, 9.743, 7.707], [6.801, 7.912, 5.964], [5.627, 1.62, 7.384], [6.175, 0.134, 5.307], [5.79, 4.092, 12.217], [0.434, 5.36, 6.707], [0.163, 8.031, 6.014], [10.174, 8.48, 9.193], [0.452, 9.37, 10.308], [7.124, 3.371, 10.083], [8.012, 4.318, 17.67], [0.928, 6.899, 6.92], [2.892, 5.455, 8.497], [7.207, 5.324, 5.982], [5.443, 0.193, 11.305], [2.053, 4.491, 12.178], [3.121, 5.197, 11.229], [1.738, 5.464, 13.42], [9.47, 2.958, 18.307], [0.751, 0.505, 21.446], [9.495, 8.61, 23.456], [5.985, 6.958, 19.785], [5.901, 8.197, 18.094], [2.498, 1.921, 21.93], [9.396, 9.624, 19.43], [6.055, 1.691, 19.778], [6.0, 0.552, 23.401], [0.47, 1.614, 17.789], [9.496, 7.17, 21.933], [4.206, 6.967, 17.804], [5.96, 4.441, 19.381], [7.824, 5.53, 19.411], [4.247, 8.284, 21.643], [7.585, 9.489, 17.48], [0.751, 10.751, 19.317], [2.576, 0.98, 16.565], [4.248, 9.758, 23.031], [7.758, 5.756, 21.447], [2.497, 0.552, 23.403], [7.744, 8.282, 21.645], [2.324, 2.722, 17.663], [9.464, 1.63, 19.843], [6.483, 7.76, 15.987], [5.994, 8.61, 23.459], [4.247, 3.036, 21.639], [5.999, 5.801, 23.402], [4.248, 4.507, 23.03], [0.872, 5.511, 19.313], [4.368, 9.543, 17.651], [9.5, 5.801, 23.406], [2.498, 5.802, 23.404], [2.498, 8.612, 23.457], [7.758, 0.504, 21.447], [0.75, 5.754, 21.447], [9.5, 0.55, 23.404], [9.62, 8.118, 18.047], [2.744, 4.387, 19.024], [7.748, 3.033, 21.644], [4.95, 2.379, 14.682], [2.56, 3.873, 16.063], [0.828, 6.906, 17.842], [0.747, 8.283, 21.646], [7.758, 6.881, 17.941], [2.536, 8.337, 17.716], [2.496, 7.172, 21.932], [5.995, 7.172, 21.933], [0.748, 9.757, 23.032], [2.532, 9.656, 19.361], [9.514, 4.356, 19.756], [5.681, 4.518, 16.617], [4.252, 0.509, 21.446], [9.499, 3.36, 23.454], [7.748, 9.756, 23.032], [5.996, 3.362, 23.456], [0.75, 3.033, 21.642], [0.75, 4.506, 23.031], [7.694, 10.81, 19.304], [2.5, 3.361, 23.456], [2.341, 8.607, 15.747], [4.212, 5.68, 19.374], [5.997, 1.923, 21.931], [9.558, 6.877, 19.754], [7.764, 1.764, 17.831], [7.751, 4.506, 23.031], [4.232, 0.427, 19.252], [6.008, 9.672, 19.522], [6.139, 3.04, 17.974], [9.499, 1.92, 21.93], [4.249, 5.757, 21.445], [2.505, 6.845, 19.826], [0.577, 4.108, 17.793], [8.712, 0.301, 13.122], [2.424, 1.646, 19.689], [6.746, 0.676, 12.104], [1.391, 7.84, 13.695], [6.03, 2.372, 13.1], [0.7, 5.053, 15.511], [0.677, 9.437, 17.696], [0.82, 10.698, 15.598], [7.558, 9.955, 14.76], [4.372, 2.084, 17.921], [9.162, 8.124, 16.013], [4.241, 0.189, 15.267], [7.252, 5.689, 16.2], [2.623, 3.055, 12.726], [4.253, 4.512, 14.796], [-0.244, 3.276, 14.582]]}, "run_times": ["melt and quench of 2 cells with the learned potential PET-MAD, 64 runs (161 atoms): 2,574 to 8,389 s each on 4 vCPUs (AMD EPYC, Intel Xeon).", "r²SCAN relaxation, 128 runs (161 atoms): 114 to 1,259 s each on 16 vCPUs (AMD EPYC, Intel Xeon).", "HSE06 single point, 4 runs (161 atoms): 429 to 962 s each on 16 vCPUs (AMD EPYC, Intel Xeon)."]}